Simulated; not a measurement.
{"formula": "ZrTiPd2Cu2In2", "space_group": "P-4m2", "property": "plasma frequency and Fermi velocity", "method": {"name": "r²SCAN", "program": "The DFT code and BoltzTraP2 26.3.1", "known_error": "In our tests on 28 metals, its plasma frequencies missed the measured ones by 13% in the median and were mostly too high, most of all in the magnets Fe and FeSn, at 1.7 and 2.6 times the measured."}, "notes": ["BoltzTraP2 interpolated the bands from 366 irreducible k-points. The sums over the Fermi surface are at 300 K, without spin–orbit coupling. The plasma frequency is Drude's, unscreened. All electrons are taken to have one mean free path λ, which isn't calculated. Correlations that make electrons heavier are left out."], "structure": {"cell": {"a": 4.519, "c": 6.431}, "sites": [["Zr", "1a", 0, 0, 0], ["Ti", "1c", 0.5, 0.5, 0.5], ["Pd", "2g", 0, 0.5, 0.2605], ["Cu", "2g", 0, 0.5, 0.7349], ["In", "1b", 0.5, 0.5, 0], ["In", "1d", 0, 0, 0.5]], "relaxed_in": "r²SCAN", "starting_structure": "a calculated one from the Open Quantum Materials Database"}, "values": {"plasma_frequency_eV": 3.48, "rms_fermi_velocity_1e5_m_per_s": 4.25, "resistivity_times_mean_free_path_1e-16_ohm_m2": 18.3, "lowest_plasma_frequency_eV": 3.4, "highest_plasma_frequency_eV": 3.52, "resistivity_times_mean_free_path_along_best_axis_1e-16_ohm_m2": 17.8, "resistivity_times_mean_free_path_along_worst_axis_1e-16_ohm_m2": 19.4}, "ground_state": {"method": "r²SCAN", "program": "dft", "energy_above_hull_meV_per_atom": 11, "magnetic_order": "none"}, "notes_on_the_results": {"notes": ["The plasma frequency is 3.52 eV in the ab plane and 3.40 along c, with a root mean square of 3.48. On their own k-mesh, these sums have 0.42 states per eV and atom at the Fermi level.", "The resistivity times λ is 17.8 × 10⁻¹⁶ Ω m² in the ab plane and 19.4 along c, with a harmonic mean of 18.3."]}, "run_times": {"this_property": ["r²SCAN single point with band energies, 2 runs (8 atoms, 360 k-points): 24 s (bands at 63 k-points) and 28 s (bands at 160 k-points) on 4 vCPUs (AMD EPYC).", "r²SCAN single point with band energies, 3 runs (8 atoms, 360 k-points): from 14 s (bands at 366 k-points) to 20 s (bands at 320 k-points) on 16 vCPUs (AMD EPYC), summing to 53 s.", "BoltzTraP2, band interpolation and Boltzmann transport, 3 runs (8 atoms, 6 bands): from 4 s (63 irreducible k-points) to 5 s (366 irreducible k-points) on 4 vCPUs (AMD EPYC), summing to 14 s.", "Together these used 19 vCPU-minutes."]}}